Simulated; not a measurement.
{"formula": "PbCu(SO4)(OH)2", "space_group": "P2_1/m", "property": "band gap", "method": {"name": "HSE06, without phonons or spin–orbit coupling, but for the values that name the coupling", "program": "dft", "known_error": "In our tests on nine magnetic oxides of copper, HSE06's gap was always wider than the measured one, by 1.4 eV on average."}, "notes": ["The least direct gap is taken within one spin.", "HSE06's band edges were sought on its k-mesh, at points where the ground state's bands lie at or near their edges, and where its own levels pointed to a narrower gap. So a place that symmetry doesn't fix is usually taken from those bands, and is only rough.", "Excitations within a partly filled d shell can absorb light far below this gap.", "That is with the moments along c, and is only an estimate, since a magnet's band edges may be other states in the two methods.", "Coordinates of k are in the reciprocal axes of the conventional cell.", "The remaining notes are on the crystal's structure and ground state.", "r²SCAN binds monovalent Cu in oxides too weakly against divalent Cu and the metal, by about 0.1 eV for each Cu atom in our test against measurement. So it makes Cu₂O unstable against CuO and Cu, though the real one is stable.", "A non-collinear magnetic order, of which none was calculated, may be lower.", "r²SCAN+rVV10 can choose the wrong magnetic order, or give one to a crystal that really has none."], "caution": "The crystal's structure or ground state is in some doubt; see the notes after the results.", "structure": {"cell": {"a": 4.628, "b": 5.59, "c": 9.799, "beta": 105.2}, "sites": [["Pb", "2e", 0.0129, 0.25, 0.3434], ["Cu", "2a", 0, 0, 0], ["H", "2e", 0.2464, 0.25, 0.8635], ["H", "2e", 0.6042, 0.25, 0.0555], ["S", "2e", 0.5418, 0.25, 0.6681], ["O", "2e", 0.2191, 0.25, 0.6667], ["O", "2e", 0.2548, 0.25, 0.9639], ["O", "2e", 0.5743, 0.25, 0.5229], ["O", "2e", 0.8268, 0.25, 0.095], ["O", "4f", 0.3179, 0.5325, 0.2534]], "relaxed_in": "r²SCAN+rVV10", "starting_structure": "a measured one from the Crystallography Open Database"}, "values": {"band_gap_eV": 3.85, "gap_type": "between opposite spins", "valence_top_at": "zone-boundary point k = (0, 0, 0.5)", "conduction_bottom_at": "zone-boundary point k = (0.5, 0.5, 0)", "least_direct_gap_eV": 5.01, "least_direct_gap_at": "near k = (0.5, 0.44, 0)", "band_gap_with_spin_orbit_eV": 3.84, "sizes_of_the_largest_moments_within_atomic_spheres_μB": {"Cu": 0.75}}, "measured": ["Measured on PbCuSO4(OH)2 (phase not stated): ordered moment 0.5 μB (single crystal, for Cu, 1.7 K, approximate; incommensurate helical structure, neutron diffraction)."], "ground_state": {"method": "r²SCAN+rVV10", "program": "dft", "energy_above_hull_meV_per_atom": 10, "band_gap_eV": 1.43, "band_gap_with_spin_orbit_eV": 1.41, "magnetic_order": "ferromagnetic", "kind_of_order_is_decided_in_this_method": false}, "notes_on_the_results": {"notes": ["The valence top is in the majority spin, and the conduction bottom in the other.", "The gap with spin–orbit coupling is HSE06's, less the 0.01 eV that the coupling takes from the gap in r²SCAN+rVV10 on this structure.", "The remaining notes are on the crystal's structure and ground state.", "The magnetic order is undecided, since the lowest states are too close to rank with confidence.", "The gap depends on the order: in r²SCAN+rVV10 and on the same k-points, another state, with opposed spins and no net moment, has a gap that is 0.50 eV wider."]}, "run_times": {"this_property": ["HSE06 single point with band energies (22 atoms, 30 k-points, bands at 7 k-points, spin-polarised): 52 s on 16 vCPUs (AMD EPYC)."]}}